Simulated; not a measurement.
{"formula": "Sr3PtAl3Ge2", "space_group": "P-62m", "property": "orbital make-up of the electronic states", "method": {"name": "r²SCAN, with Löwdin's projections of the states", "program": "our DFT code", "known_error": "In our tests on 61 crystals, our DFT code and VASP agreed within 0.05 eV on a centre and 1 point on a share nine times in ten, but another choice of orbitals often changes a share by 10 to 60% of itself, and typically moves a centre by 0.1 eV, or by 0.3 for an early metal's d and 0.7 for a metal's p."}, "notes": ["Our DFT code projects the states on free atoms' orbitals, made orthogonal by Löwdin's method, and our own script averages over energy, so counts and shares are approximate.", "A shell's centre is the mean energy of the middle 80% of its filled states, over all its element's atoms, and its marks are the means around their 10% and 90% points. Its count includes its share of the bonds, so a formally empty shell has one too.", "Energies are from the Fermi level, and states are counted down to −12 eV, or −17 for Al 3p, Ge 4s and Ge 4p. A shell may have gaps between its marks, so its centre is a mean and needn't be a level. Weight in a distant band can pull a mark far out, and the centre too.", "Densities of states are of both spins, and are converged to about 5%, except beside narrow peaks and in dips. Those at the Fermi level are averaged over about 0.1 eV, so beside a steep edge they take in its tail.", "The rest of the states lies in shells that aren't named, such as most elements' outer s, or in no orbital, as between the atoms. Most metals' empty p shells aren't projected on, so their neighbours' counts and shares take in part of that weight.", "The empty d shell of Sr is projected on for the shares, and not for the counts.", "The d shell of Sr is wide enough to take in part of the neighbours' states, so its weight at the Fermi level can be too high.", "These states are calculated without spin–orbit coupling, which would split Pt 5d."], "structure": {"cell": {"a": 7.261, "c": 4.504}, "sites": [["Sr", "3f", 0.4255, 0, 0], ["Pt", "1a", 0, 0, 0], ["Al", "3g", 0.7785, 0, 0.5], ["Ge", "2d", "1/3", "2/3", 0.5]], "relaxed_in": "r²SCAN", "starting_structure": "a calculated one from the Alexandria database"}, "values": {"filled_shells": {"Pt 5d": {"electrons_per_atom": 9.1, "centre_eV": -3.26, "lower_mark_eV": -4.5, "upper_mark_eV": -2.2}, "Al 3p": {"electrons_per_atom": 2.3, "centre_eV": -2.71, "lower_mark_eV": -7.2, "upper_mark_eV": -0.3}, "Ge 4s": {"electrons_per_atom": 1.5, "centre_eV": -7.85, "lower_mark_eV": -8.7, "upper_mark_eV": -4.3}, "Ge 4p": {"electrons_per_atom": 3.6, "centre_eV": -1.54, "lower_mark_eV": -4.0, "upper_mark_eV": -0.4}}, "states_at_the_fermi_level_per_eV_per_atom": 0.38, "mean_states_per_eV_per_atom_in_ranges_from_the_fermi_level": {"−1.5 to 0 eV": 0.6, "−0.3 to 0 eV": 0.62, "0 to 0.3 eV": 0.25, "0 to 1.5 eV": 0.25}, "shares_at_the_fermi_level_percent": {"Al 3p": 35, "Ge 4p": 25, "Sr 4d": 24, "Pt 5d": 4, "the rest": 12}, "states_at_the_fermi_level_per_eV_per_atom_of_its_element": {"Sr 4d": 0.27, "Pt 5d": 0.13, "Al 3p": 0.4, "Ge 4s": 0.007, "Ge 4p": 0.42}}, "ground_state": {"method": "r²SCAN", "program": "our DFT code", "energy_above_hull_meV_per_atom": 119, "magnetic_order": "none"}, "notes_on_the_results": {"notes": ["Within 1.5 eV of the Fermi level the density of states, per eV and atom and averaged over about 0.1 eV, is highest (0.94) at −0.75 eV. It stays above half of that from −1.08 to −0.53 eV. Within 1.5 eV of the Fermi level it is lowest (0.083) at +0.55 eV."]}, "run_times": {"this_property": ["Our DFT code, r²SCAN single point with density of states, 2 runs (9 atoms, 288 k-points, 1,815-point k-mesh for the density of states): 24 to 30 s each on 16 vCPUs (Intel Xeon).", "Of these, the runs added for the analysis of the shells (methods run: r²SCAN) used 8.0 vCPU-minutes.", "Of these, the runs added for the analysis of the Fermi level (methods run: r²SCAN) used 6.4 vCPU-minutes.", "A calculation may also rest on runs that weren't added for it."]}}